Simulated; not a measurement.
{"formula": "Cs3Pb2I7", "space_group": "I4/mmm", "property": "electric field gradients and quadrupole couplings", "method": {"name": "r²SCAN+rVV10", "program": "dft", "known_error": "In our tests on 74 crystals, 83 quadrupole couplings of various elements lay typically 10% from the measured ones, and within 25% four times in five, though small ones can be far off."}, "notes": ["The gradients are for atoms at rest. Vzz is the tensor's principal value of largest size. A coupling is the size of eQVzz/h, for the isotope's tabulated quadrupole moment Q (Stone, IAEA, INDC(NDS)-0833, 2021). A site's number counts its element's sites in the structure's order.", "Spin–orbit coupling is left out, which can move the gradients at and beside Pb and I. In our tests it moved some heavy elements' by next to nothing, and Bi's in Bi₂Se₃ by over half.", "We haven't compared a gradient at Pb with measurement, so the known error doesn't cover it.", "The remaining notes are on the crystal's structure and ground state.", "Without spin–orbit coupling, the gap in r²SCAN+rVV10 of a compound of Pb, Bi or Po can be far wider than the real one, as it is in PbTe and Bi₂Te₃.", "With spin–orbit coupling a gap in r²SCAN+rVV10 is usually too narrow, so it needn't be nearer the real one than the gap without."], "values": {"sites": {"Cs1": {"Vzz_1e21_V_per_m2": 1.13, "asymmetry": 0.0, "isotope": "133Cs", "quadrupole_coupling_size_MHz": 0.094, "highest_NQR_line_MHz": 0.02}, "Cs2": {"Vzz_1e21_V_per_m2": -2.62, "asymmetry": 0.0, "isotope": "133Cs", "quadrupole_coupling_size_MHz": 0.217, "highest_NQR_line_MHz": 0.046}, "Pb": {"Vzz_1e21_V_per_m2": -5.41, "asymmetry": 0.0}, "I1": {"Vzz_1e21_V_per_m2": 28.2, "asymmetry": 0.0, "Vzz_axis": "along c (towards a neighbouring Pb)", "isotope": "127I", "quadrupole_coupling_size_MHz": 469, "highest_NQR_line_MHz": 141}, "I2": {"Vzz_1e21_V_per_m2": 20.4, "asymmetry": 0.0, "Vzz_axis": "along c (towards a neighbouring Pb)", "isotope": "127I", "quadrupole_coupling_size_MHz": 340, "highest_NQR_line_MHz": 102}, "I3": {"Vzz_1e21_V_per_m2": 30.3, "asymmetry": 0.13, "Vzz_axis": "at right angles to c (towards a neighbouring Pb)", "isotope": "127I", "quadrupole_coupling_size_MHz": 503, "highest_NQR_line_MHz": 150}}}, "structure": {"cell": {"a": 6.249, "c": 31.287}, "sites": [["Cs", "2a", 0, 0, 0], ["Cs", "4e", 0, 0, 0.1769], ["Pb", "4e", 0, 0, 0.3971], ["I", "2b", 0, 0, 0.5], ["I", "4e", 0, 0, 0.2973], ["I", "8g", 0, 0.5, 0.095]], "relaxed_in": "r²SCAN+rVV10", "starting_structure": "a calculated one from the Alexandria database"}, "ground_state": {"method": "r²SCAN+rVV10", "program": "dft", "energy_above_hull_meV_per_atom": 49, "magnetic_order": "none"}, "notes_on_the_results": {"notes": ["By Löwdin's projections, I1's p orbital along the axis of Vzz holds 1.63 electrons, and the two across it 1.89 each on average; I2's p orbital along the axis of Vzz holds 1.66 electrons, and the two across it 1.88 each on average; I3's p orbital along the axis of Vzz holds 1.60 electrons, and the two across it 1.86 each on average. These counts move charge from anions to cations, so they compare only between sites with like neighbours, and to about 0.03 electron. In our tests such counts followed large changes of a gradient, but not always those of about 10%."]}, "run_times": {"this_property": ["r²SCAN+rVV10 single point with electric field gradients (12 atoms, 72 k-points): 20 s on 4 vCPUs (Intel Xeon).", "r²SCAN+rVV10 single point (12 atoms, 72 k-points): 44 s on 4 vCPUs (Intel Xeon).", "Together these used 4.3 vCPU-minutes."]}}